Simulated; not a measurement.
{"formula": "LaFe2Al9", "space_group": "P6/mmm", "property": "magnetocrystalline anisotropy and orbital moments", "method": {"name": "r²SCAN with spin–orbit coupling, in the projected form, by second variation, summed by tetrahedra", "program": "dft", "known_error": "On 20 ferromagnetic metals in our tests, given their measured structures and orders, it had the measured easy direction for 16 and the anisotropy constant within a factor of two for 10, but another order can reverse its sign. r²SCAN has no unique form for spins that can tilt. On 60 random magnets with small cells, in the DFT code but with smearing, older PAW data and coarser k-meshes, the spin–orbit part in its multicollinear form, which we trust less, differed from the projected form's by a median of 21%, and had the other sign for 6. In the projected form, second variation came within 10% of self-consistent runs for 56 of the 58 of those that had both."}, "notes": ["In the calculated order, spins are opposed in all of the Fe–Fe pairs at 3.89 Å and in none at 4.53 Å. The real crystal's pattern can be another.", "The anisotropy is for 0 K, and includes the dipolar energy. We haven't tested the orbital moments against measurements.", "The remaining notes are on the crystal's structure and ground state.", "r²SCAN puts the magnetic metals Cr, Fe and Co too low in energy beside many of their compounds, so one that has been made can seem unstable, most of all where that element is among its competing phases.", "r²SCAN can give a metal moments that are too large, or that the real one lacks, and can choose the wrong order."], "structure": {"cell": {"a": 7.854, "c": 3.888}, "sites": [["La", "1a", 0, 0, 0], ["Fe", "2c", "1/3", "2/3", 0], ["Al", "3f", 0.5, 0, 0], ["Al", "6m", 0.2137, 0.4274, 0.5]], "relaxed_in": "r²SCAN", "starting_structure": "a calculated one from the Open Quantum Materials Database"}, "values": {"anisotropy_constant_MJ_per_m3": 0.09, "anisotropy_energy_meV_per_magnetic_atom": 0.059, "easy_axis": "c", "direction_is_clear_of_the_k_point_error": true, "orbital_moments_μB": {"spins along c": {"La": -0.009, "Fe": 0.017}, "spins along a": {"La": -0.007, "Fe": 0.028}}}, "ground_state": {"method": "r²SCAN", "program": "dft", "energy_above_hull_meV_per_atom": 33, "magnetic_order": "antiferromagnetic"}, "notes_on_the_results": {"notes": ["Spin–orbit coupling is added to the collinear state by second variation. In r²SCAN the spin moments within atomic spheres are La ±0.07, Fe ±0.87 μB.", "The easy axis is c. Spins at right angles to it, along a, cost 0.059 meV per magnetic atom more, so K = 0.090 MJ/m³, to within about 0.012 from the k-points and how they are summed.", "In meV per magnetic atom, the energy along a less that along c is made of +0.051 from spin–orbit coupling in second variation with smearing, +0.011 from removing the smearing and −0.003 from the dipolar fields between the atoms (without a sample's shape). Half the change in each element's spin–orbit energy is La −0.001, Fe +0.050, Al −0.001. That splits what two elements cause together equally between them, and would add up to the first part if second order were exact.", "Orbital moments are means over a site's atoms, projected on orthogonalised (Löwdin) atomic orbitals, in second variation, and positive where parallel to the atom's spin.", "The dipolar part is summed over the spin density of the run without spin–orbit coupling. It leaves out each atom's field on itself, taking an atom to be all the points that lie nearest to it.", "In its projected form, r²SCAN sees the spin density only along the direction that is being tested, so a tilt of the spins away from that direction has no exchange field.", "The finest k-mesh has 1,000 points. The directions' energies are summed on it by tetrahedra, which have no smearing but converge more slowly with the k-mesh. The density, the spin and orbital moments and the elements' shares have a Gaussian smearing of 0.1 eV. The PAW data and the cutoff, of 561 eV, are the defaults of the DFT code."]}, "run_times": {"this_property": ["r²SCAN single point (24 atoms, 5×5×5 k-mesh, spin-polarised): 61 s on 4 vCPUs (Intel Xeon).", "NumPy and SciPy, dipolar sum over the spin density: 24 s on 4 vCPUs (Intel Xeon).", "r²SCAN single point with force-theorem magnetic anisotropy, continued from the converged state (24 atoms, 5×5×5 k-mesh, 10×10×10 k-mesh for the non-self-consistent bands, spin-polarised): 9.4 min on 4 vCPUs (Intel Xeon).", "Together these used 43 vCPU-minutes."]}}